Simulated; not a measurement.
{"formula": "MgFe2PdO6", "space_group": "R3", "property": "barrier to an ion's migration", "of": {"ion": "Mg", "charge": 2, "mechanism": "vacancy", "path": "the easiest"}, "method": {"name": "HSE06 in a supercell, on paths from nudged elastic bands in the learned potential PET-OMat", "program": "The DFT code, with UPET 0.3.1 and ASE 3.30 for the paths", "known_error": "In our tests on 21 barriers of charged defects in insulators, nearly all of them vacancies, HSE06 missed the measured one by 0.16 eV on average and was too low in 17, where r²SCAN missed by 0.13 eV; the highest of those barriers is about 2.7 eV; none of those tests was on a magnet."}, "notes": ["The barrier is the least energy, above the lowest form of one isolated vacancy, at which the hops that were found join into an endless path. The energy to make the vacancy, its binding to other defects, and zero-point motion are left out.", "The potential's own figures and the size corrections come from structures that the learned potential PET-OMat relaxed and DFT didn't. The potential was trained on PBE, and has no notion of charge.", "Each energy has its own size correction, for the strain between the defect and its periodic copies, which the potential finds in a cell of 320 atoms. By a sum over point charges, the charge's interaction with its copies makes the barrier too high by about 2.0 eV divided by the static permittivity, which wasn't calculated.", "HSE06 samples the supercell's whole zone with one special k-point.", "Fixed settings of the search for hops, unless a run says otherwise: BFGS relaxes the defect's forms to 0.015 eV/Å or for 150 steps, whichever comes first. Each hop is first relaxed halfway along, in up to 5 of the roomiest ways past the atoms in between. Only hops that may bear on a barrier, and a few more, get a band, by one of those ways. Another way gets one only if its middle lies below that band's top, so a lower way can be missed. A band starts with 5 to 9 images between its ends, and has springs of 1 eV/Å² and the improved tangent. FIRE moves it to 0.3 eV/Å or for 25 steps, and then, with its top image climbing and looser limits for the others, to 0.04 eV/Å or for 80 steps. A band that passes a resting place is split there. A top image that hasn't settled is then moved on its own, by BFGS. A hop is given up if its ends relax to other places, if over 0.12 eV/Å is left on its top image, or if an atom jumps over 2.2 Å between images. In a larger cell BFGS relaxes each form and saddle to 0.01 eV/Å or for 110 steps, with a saddle kept from moving along its unstable mode, or along its band if none is found. It counts as lost there if its fastest atom's distance to one of its 4 nearest neighbours changes by over 0.3 Å. Any band still running 120 minutes into the search is stopped, and so is any relaxation at 180 minutes.", "Fixed settings of the denser bands in PET-OMat: up to 12 hops that still have no saddle, and may decide the easiest path or the barrier that was asked for, get such bands from two starts, and keep the lower. Those have 7 to 35 images between their ends, whatever number the run has set, and springs of 5 eV/Å². FIRE moves them whole for up to 250 steps, and only then do their top images climb, by BFGS. They are given up 220 minutes into the search, and in this potential the search's other two limits on time are 180 minutes longer than usual.", "Fixed settings of DFT's correction of a hop: it takes up to 10 quasi-Newton steps, which start from the potential's force constants and move no atom over 0.2 Å. They end once the next is predicted to change the energy by under 0.02 eV, or 0.06 after the last that is allowed, and that change is added. A saddle whose first forces reach 0.15 eV/Å (rms) is also tested by a step off it, if any step is left. HSE06 takes its own such steps after the semilocal functional's, from that one's geometry and force constants wherever it has settled the cell.", "The remaining notes are on the crystal's structure and ground state.", "In our tests on oxides, the gap in r²SCAN with a U missed measured ones by 0.5 eV on average, and was about as often too wide as too narrow.", "r²SCAN+U can choose the wrong magnetic order, or give one to a crystal that really has none."], "caution": "Some of these results are doubtful; see the notes after them.", "structure": {"cell": {"a": 5.089, "c": 13.796}, "sites": [["Mg", "3a", 0, 0, 0], ["Fe", "3a", 0, 0, 0.2067], ["Fe", "3a", 0, 0, 0.493], ["Pd", "3a", 0, 0, 0.6968], ["O", "9b", 0.03, 0.3561, 0.7712], ["O", "9b", 0.0375, 0.6759, 0.2694]], "relaxed_in": "r²SCAN+U (U = 2.5 eV on Fe)", "starting_structure": "a calculated one, made by putting other elements into a structure from the Materials Project or the Crystallography Open Database and relaxing it with the learned potential PET-OMat"}, "values": {"barrier_by_its_own_sites_alone_eV": 3.94, "path_crosses_the_crystal": "in the ab plane", "hops_calculated_in_DFT": [{"between": "two Mg sites", "length_Å": 5.09, "direction": "along a", "saddle_above_the_lowest_form_eV": 3.94}], "neighbours_of_the_moving_ion": {"at_the_limiting_saddle": "3 O at 1.82 to 2.01 Å, 1 more O at 2.16 Å and 2 Fe at 2.53 Å", "nearest_other_atom_there": "Pd at 2.65 Å", "nearest_O_there_had_they_not_moved": "1.58 to 2.20 Å", "nearest_O_when_it_is_on_its_lattice_site": "6 at 2.02 to 2.13 Å"}, "size_correction_in_the_barrier_eV": -0.07, "by_the_learned_potential_alone": {"barrier_by_its_own_sites_alone_eV": 3.85, "energies_along_the_limiting_hop_without_size_correction_eV": [0.0, 0.97, 2.87, 3.91, 3.62, 3.33, 3.64, 3.92, 2.88, 0.96, 0.0], "limiting_hop_bows_by_Å": 1.4}}, "ground_state": {"method": "r²SCAN+U", "program": "dft", "energy_above_hull_meV_per_atom": 34, "magnetic_order": "antiferromagnetic"}, "notes_on_the_results": {"notes": ["Only hops between Mg's own sites were tried, and the limiting one is 5.09 Å long, while Pd has like sites 2.97 Å from them. A path by way of those is probably lower, so this needn't be Mg's real barrier. In three zinc-blende alloys, an ion's barrier by such long hops was 1.7 to 2.3 times that by short ones, at a composition where it had most of the sites.", "The supercell has 80 atoms and repeats every 10.2 Å, with the crystal's lattice held. The vacancy is made by removing Mg²⁺, against a uniform background charge, so no polaron goes with it. The lattice is r²SCAN+U's, and HSE06's own could give another barrier. The potential has no notion of charge, so its own energies may be those of another charge.", "In the potential, and before any correction for the cell's size, the limiting hop has a resting place on the way, 0.59 eV below the saddle.", "For comparison, r²SCAN+U by the DFT code puts the limiting saddle 4.03 eV above the same form of the vacancy, with the same correction for the cell's size, where HSE06 has 3.94.", "The supercell's net moment is 0.0 μB with the vacancy at rest, and 0.0 at the saddle. Each was started from one pattern of spins, and other states of the spins or orbitals, which weren't searched, could shift the barrier.", "On the vacancy as r²SCAN+U had relaxed it, HSE06 found forces of 0.25 eV/Å (rms), and took 1 step, which moved atoms by up to 0.04 Å. On the saddle as r²SCAN+U had relaxed it, HSE06 found forces of 0.26 eV/Å (rms), and took 1 step, which moved atoms by up to 0.04 Å.", "The potential's own barrier is rough, as any over 3 eV is, since a potential learns few cells that are so squeezed. To the potential this lattice is squeezed, with a mean pressure of 5.6 GPa, which can shift its own values. PET-OMat learned the oxides and fluorides of Fe with a Hubbard U. PET-OMat takes no spins as input, and learned mostly from parallel ones.", "In the supercell the potential has 3.92 eV for the saddle that limits its own easiest path, and on the same structures, with no atom moved, a second potential, MACE-MPA-0, has 3.62 eV.", "The search follows a limited number of forms and hops, and can miss a lower path. Of 3 candidate hops, 1 was followed to a saddle."]}, "run_times": {"this_property": ["PBEsol+U single point (20 atoms, 16 k-points, spin-polarised): 5 s on 4 vCPUs (Intel Xeon).", "HSE06 single point, 7 runs (spin-polarised): from 17 s (20 atoms, 16 k-points) to 2.1 min (79 atoms, 1 k-point, charged cell) on 16 vCPUs (Intel Xeon), summing to 9.0 min.", "r²SCAN+U single point, 6 runs (spin-polarised): from 6 s (20 atoms, 16 k-points) to 60 s (79 atoms, 1 k-point, charged cell) on 4 vCPUs, summing to 4.2 min.", "The learned potential PET-OMat, relaxations and nudged elastic bands for a vacancy's hops, then single points of the smaller cell in MACE-MPA-0 (79 atoms, at least 1 path, minima and saddles relaxed again with 319 atoms): 8.8 min on 16 vCPUs (AMD EPYC).", "The learned potential PET-OMat, finite-difference Hessian to precondition DFT's steps, 2 runs (79 atoms): 75 to 78 s each on 4 vCPUs (AMD EPYC).", "Together these used 5.2 vCPU-hours."]}}